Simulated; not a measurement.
{"formula": "IrI2Cl", "space_group": "C2/m", "property": "electric field gradients and quadrupole couplings", "method": {"name": "r²SCAN+rVV10", "program": "dft", "known_error": "These runs use's own PAW data, which differ from the ground state's."}, "notes": ["The gradients are for atoms at rest. Vzz is the tensor's principal value of largest size. A coupling is the size of eQVzz/h, for the isotope's tabulated quadrupole moment Q (Stone, IAEA, INDC(NDS)-0833, 2021).", "Spin–orbit coupling is left out, which can move the gradients at and beside Ir and I. In our tests it moved some heavy elements' by next to nothing, and Bi's in Bi₂Se₃ by over half.", "The remaining notes are on the crystal's structure and ground state.", "In our tests on compounds of Rh, Ir, Pd, Pt or Au with oxygen or a halogen, the gap in r²SCAN+rVV10 was typically 30 to 50% narrower than HSE06's, which may itself be too wide."], "values": {"sites": {"Ir": {"Vzz_1e21_V_per_m2": 4.22, "asymmetry": 0.49, "Vzz_axis": "at 51° to its shortest bond (to Cl)", "isotope": "191Ir", "quadrupole_coupling_size_MHz": 83.2, "highest_NQR_line_MHz": 43.3}, "I": {"Vzz_1e21_V_per_m2": -71.1, "asymmetry": 0.33, "isotope": "127I", "quadrupole_coupling_size_MHz": 1182, "highest_NQR_line_MHz": 347}, "Cl": {"Vzz_1e21_V_per_m2": -19.5, "asymmetry": 0.48, "isotope": "35Cl", "quadrupole_coupling_size_MHz": 38.6, "highest_NQR_line_MHz": 20.0}}}, "structure": {"cell": {"a": 6.719, "b": 11.167, "c": 6.713, "beta": 108.14}, "sites": [["Ir", "4g", 0, 0.1611, 0], ["I", "8j", 0.2437, 0.3261, 0.2325], ["Cl", "4i", 0.1987, 0, 0.2074]], "relaxed_in": "r²SCAN+rVV10", "starting_structure": "a calculated one, made by putting other elements into a structure from the Materials Project or the Crystallography Open Database and relaxing it with the learned potential PET-OMat"}, "ground_state": {"method": "r²SCAN+rVV10", "program": "dft", "energy_above_hull_meV_per_atom": 18, "magnetic_order": "none"}, "notes_on_the_results": {"notes": ["By Löwdin's projections in the DFT code, Ir's d orbitals hold 7.92 electrons, and dxy + dx²−y² − (dxz + dyz)/2 − dz² is +0.02, with z along the axis of Vzz. These counts move charge from anions to cations, so they compare only between sites with like neighbours, and to about 0.03 electron. A positive imbalance makes Vzz more positive, but uneven p orbitals, which aren't counted, often outweigh it.", "The gradient at Ir is less sure than the known error says."]}, "run_times": {"this_property": ["r²SCAN+rVV10 single point with electric field gradients (8 atoms, 180 k-points): 21 s on 4 vCPUs (Intel Xeon).", "r²SCAN+rVV10 single point (8 atoms, 180 k-points): 44 s on 4 vCPUs (Intel Xeon).", "Together these used 4.3 vCPU-minutes."]}}